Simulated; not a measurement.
{"formula": "InP", "space_group": "F-43m", "property": "sound speeds, the Debye temperature, and rough estimates of the thermal conductivity", "method": {"name": "Christoffel's equation for sound, starting from the crystal as relaxed in r²SCAN+rVV10", "program": "dft", "run_in": "r²SCAN+rVV10", "by_quantity": ["Debye temperature, longitudinal speed of sound, transverse speed of sound: r²SCAN+rVV10, from the elastic constants"], "in_general": "The elastic constants, from strained cells in the ground state's own method, give the speeds and the Debye temperature. Cahill's model gives the conductivity of a glass, and Slack's formula a rough one for the crystal, with no scattering calculated and the anharmonicity guessed from Poisson's ratio. In our test on 51 measured crystals, with r²SCAN's elastic constants, Slack's was typically off by a factor of 2.6, either way. The ground state's own program gives the stresses. Our own scripts fit the elastic constants to them, and apply the published formulas."}, "structure": {"cell": {"a": 5.886}, "sites": [["In", "4a", 0, 0, 0], ["P", "4c", 0.25, 0.25, 0.25]], "relaxed_in": "r²SCAN+rVV10", "starting_structure": "a measured one from the Crystallography Open Database"}, "values": {"longitudinal_sound_speed_of_a_polycrystal_in_km/s": 4.94, "shear_sound_speed_of_a_polycrystal_in_km/s": 2.67, "Debye_mean_of_the_sound_speeds_in_km/s": 2.95, "highest_sound_speed_in_any_direction_in_km/s": 5.26, "lowest_sound_speed_in_any_direction_in_km/s": 2.14, "acoustic_impedance_of_a_polycrystal_in_MRayl": 23.5, "Debye_temperature_from_the_elastic_constants_in_K": 299, "least_lattice_thermal_conductivity_at_300_K_by_Cahill's_model_in_W/(m_K)": 0.62, "lattice_thermal_conductivity_at_300_K_by_Slack's_formula_in_W/(m_K)": 12.5}, "notes_on_the_results": {"notes": ["Sound, from the elastic constants by the DFT code's r²SCAN+rVV10: in a polycrystal 4.94 km/s lengthwise and 2.67 in shear, from a bulk modulus of 70.7 GPa, a shear modulus of 33.9 GPa and a density of 4.75 g/cm³. Its acoustic impedance is 23.5 MRayl.", "The three waves' speeds in km/s are 4.58, 3.10 and 3.10 along a. Over all directions they range from 2.14 to 5.26.", "Debye temperature: 299 K, from a mean speed of 2.95 km/s, which is over the single crystal's directions and weights the slowest waves most.", "Cahill's model gives 0.62 W/(m K) at 300 K for the conductivity that its lattice would have as a glass, which is roughly the least that it could have.", "Slack's formula gives 12 W/(m K) at 300 K, for 2 atoms in the primitive cell and a Grüneisen parameter of 1.73, which is only guessed from Poisson's ratio, 0.29. No scattering of phonons was calculated."]}, "run_times": {"this_calculation": ["r²SCAN+rVV10 relaxation in a fixed cell for the elastic constants, 2 runs (2 atoms, 7×7×7 k-mesh, 3 steps): 12 to 14 s each on 4 vCPUs (Intel Xeon)."]}}